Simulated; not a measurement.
{"formula": "Zr3Co2Zn3", "space_group": "P-62m", "property": "magnetic ground state among collinear orders", "method": {"name": "r²SCAN", "program": "dft", "known_error": "On metals of V to Ni other than oxides and halides in our tests, it told rightly whether a magnet has a net moment or is an antiferromagnet in 82 of 96, made strong magnets' net moments 14% too large on average, and gave moments to 13 of 22 that have no magnetic order. Its competing phases and elements may have used any of our builds. Put on one zero, their energies agreed within 0.13 meV per atom in nine of ten, but about one magnetic run in fifty ended in another state."}, "notes": ["The moments are spins alone, and a site's is that within a sphere whose radius is about 0.4 of its atom's shortest bond.", "r²SCAN puts the magnetic metals Cr, Fe and Co too low in energy beside many of their compounds, so one that has been made can seem unstable, most of all where that element is among its competing phases.", "Plain r²SCAN's moments in the antiferromagnetic metals that we tested were about right where the measured ones are large, but 1 to 2 μB too high where those are about 2 μB or less. Plain r²SCAN also gives moments, small or large, to many metals that have no magnetic order."], "caution": "Some of these results are doubtful; see the notes after them.", "values": {"magnetic_order": "antiferromagnetic", "kind_of_order_is_decided_in_this_method": true, "net_moment_μB_per_formula_unit": 0.0, "site_moments_μB": {"Co": [0.91, -0.91]}, "list_of_orders": [{"order": "the ground state's order (spins opposed in none of the Co–Co pairs at 3.29 Å and all at 3.92 Å)", "energy_meV_per_magnetic_atom": -12.3}, {"order": "spins opposed in none of the Co–Co pairs at 3.29 Å and 2/3 at 3.92 Å", "energy_meV_per_magnetic_atom": -7.9}, {"order": "spins opposed in none of the Co–Co pairs at 3.29 Å and 1/3 at 3.92 Å (0.6 μB on Co)", "energy_meV_per_magnetic_atom": -2.2}, {"order": "no moments", "energy_meV_per_magnetic_atom": 0}]}, "structure": {"cell": {"a": 6.856, "c": 3.269}, "sites": [["Zr", "3f", 0.4197, 0, 0], ["Co", "2d", "1/3", "2/3", 0.5], ["Zn", "3g", 0.7713, 0, 0.5]], "relaxed_in": "r²SCAN", "starting_structure": "a calculated one from the Alexandria database"}, "ground_state": {"method": "r²SCAN", "program": "dft", "energy_above_hull_meV_per_atom": 63}, "notes_on_the_results": {"notes": ["By their coarse meshes of k-points, the list's energies can be several meV off.", "Spins are parallel out to 3.27 Å, and opposed in all of the Co–Co pairs at 3.96 Å and in all at 5.13 Å. The spins form alternating (100) layers, 2.0 to 4.0 Å apart.", "This is the lowest state found from 11 collinear starts. The list's distances and energies, per Co, are from rougher runs with fewer k-points, on the structure relaxed from parallel spins. With the two compared states relaxed and with the full k-points, this state lies 23 meV per Co below the state without moments."]}}